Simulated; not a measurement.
{"fragment": "Ni(iPr-amd)2", "formula": "NiC16H34N4", "abbreviations": {"iPr-amd": "N,N'-diisopropylacetamidinate, C8H17N2"}, "face": "Ni₂Al₃(10-11)", "about": "Part of a network of reactions for the thermal atomic layer deposition of Ni2Al3 on itself. The slab was cut from the crystal at rev-vdW-DF2's lattice (a = 4.023, c = 4.895 Å), and is 8.5 Å thick, with its lowest 56% of atoms held and Al outermost. In rev-vdW-DF2 it had the lowest surface energy of 27 endings of 9 low-index faces that aren't polar, each in its smallest cell, at chemical potentials midway between those of the film's equilibria with its two neighbouring solids. In rev-vdW-DF2's tests of this slab with Cl, CO and an adatom, a finer k-mesh than the energies' moved an energy of adsorption by up to 0.01 eV (0.9%), a wider cell (where the site was the same) by 0.01 eV (0.9%), and more held layers by 0.04 eV (2.9%), where the percentages are of those energies' mean size.", "method": "Plane-wave PAW DFT. rev-vdW-DF2 made the structures and vibrations, from starts that learned potentials proposed, and r²SCAN+rVV10, optB88-vdW and RPBE are single points on those structures. optB88-vdW is close kin to rev-vdW-DF2, so their agreement shows little, and RPBE has no dispersion, so it binds large fragments too weakly. A star marks what is adsorbed. Each fragment is alone in its cell on a clean face, where a film that grows is crowded and rough. Energies are electronic, with no zero-point energy unless they say so. The slab is Al96Ni48, with its lowest 80 atoms held, in a cell of 1.93 nm² by 27.5 Å, with a dipole correction. Its k-mesh is 2×2 shifted for structures and 3×3 for energies, which are extrapolated from a Gaussian smearing of 0.2 eV. Each energy had a search for lower electronic states. rev-vdW-DF2's also tested for a magnet, and the other methods have spin only where it found one. Free molecules and solids were relaxed in rev-vdW-DF2 too, in cells and meshes of their own, and each method has one cutoff for them and the slab. Atoms count as bonded within 1.22 times the sum of their covalent radii plus 0.1 Å, and hollows of different stacking aren't told apart. Wavenumbers are with the slab held still, so by the reduced mass the stretch of a bond to one of its atoms is too low, by up to about half where that atom is much the lighter.", "search": "The learned potential PET-MAD relaxed 112 starts, which were made by bringing the free molecule down onto the face, so a form that lies behind a barrier isn't among them. It then tried 96 changes to the lowest. Another learned potential relaxed 144 more starts. DFT relaxed 5 of the proposed structures. Its state came from none of those searches' starts, but from a second search or a saddle's descent.", "known_errors": ["Against 9 binding energies of H, O and small molecules on Ru, Rh and Ir, derived from measurements, the mean absolute error was 0.33 eV (29% of the mean size) in rev-vdW-DF2, 0.49 (43%) in r²SCAN+rVV10, 0.33 (29%) in optB88-vdW and 0.29 (25%) in RPBE. In rev-vdW-DF2, all of them were too strong. RPBE's error is mostly that of NH₃ and two alkanes, which it binds too weakly or not at all. In rev-vdW-DF2, 7 differences between them of over 0.2 eV (0.61 on average) were 25% off, and 100% had the right sign. So rev-vdW-DF2 missed our pass mark (0.2 eV and 25%, with differences under 50% off and 85% right in sign). Trends between faces are barely tested. No measured case had a halogen, a precursor or a large ligand, or was on Mo or a compound.", "In all 26 whole reactions that were checked against tabulated enthalpies (of metal halides, carbonyls and RuO₄), all four methods put the way from the gaseous precursor to the film too far uphill, by a mean 1.6 to 1.9 eV a molecule (47% to 57% of the mean size). Their spread doesn't show this error, and how it's shared among the steps is unknown.", "A random 75 early fragments were searched again, about three times as hard and from another seed. In rev-vdW-DF2 that found a state over 0.1 eV lower (3% of a mean formation energy) in 6 of them, by at most 0.8 eV. The larger ones among them had had about 50 to 65 starts on PET-MAD, where later ones have 112."], "adsorption_energy_eV": {"reaction": "Ni(iPr-amd)2(g) → Ni(iPr-amd)2*", "rev-vdW-DF2": -5.19, "r²SCAN+rVV10": -5.25, "optB88-vdW": -5.4, "RPBE": -2.07, "range": "3.33 eV, 74% of their mean size (0.21 eV without RPBE)", "signs": "agree"}, "formation_energy_eV": {"reaction": "Ni(solid) + 16 CH4(g) + 4 NH3(g) → Ni(iPr-amd)2* + 21 H2(g)", "rev-vdW-DF2": 9.8, "r²SCAN+rVV10": 11.59, "optB88-vdW": 9.28, "RPBE": 16.46, "range": "7.18 eV, 61% of their mean size (2.31 eV without RPBE)", "signs": "agree"}, "desorption": {"about": "Whole, by detailed balance with an ideal gas, assuming that every collision sticks with no barrier, on 15 sites a nm². It may react sooner. The adsorbate's atoms vibrate harmonically on a rigid slab, with imaginary modes and those under 50 cm⁻¹ raised to that, which understates the entropy of what is loosely bound.", "°C": [200, 300, 400], "rev-vdW-DF2_zero_point_change_on_adsorbing_eV": 0.01, "free_energy_of_adsorption_at_10_Pa_eV": {"rev-vdW-DF2": [-3.37, -2.99, -2.61], "r²SCAN+rVV10": [-3.43, -3.05, -2.67], "optB88-vdW": [-3.58, -3.2, -2.82], "RPBE": [-0.26, 0.13, 0.5]}, "log10_rate_constant_per_s": {"rev-vdW-DF2": [-32.2, -22.7, -16.0], "r²SCAN+rVV10": [-32.9, -23.2, -16.4], "optB88-vdW": [-34.5, -24.5, -17.6], "RPBE": [0.9, 4.7, 7.3], "range": [35.4, 29.2, 24.9], "range_without_RPBE": [2.3, 1.8, 1.6]}}, "in_rev-vdW-DF2": {"bonded": "Ni to 4 Al; N to 2 Al (×2)", "bonds_to_the_slab_Å": {"Ni1–Al(s)": [2.42, 2.43, 2.46, 2.5], "N18–Al(s)": [2.08, 2.12], "N45–Al(s)": [2.09, 2.1]}, "own_bonds_Å": {"C2–C6": 1.51, "Ni1–N7": 2.05, "C6–N7": 1.31, "N7–C8": 1.5, "C8–C10": 1.54, "C8–C14": 1.53, "C6–N18": 1.43, "N18–C19": 1.52, "C19–C21": 1.53, "C19–C25": 1.52, "C29–C33": 1.52, "Ni1–N34": 2.14, "C33–N34": 1.31, "N34–C35": 1.49, "C35–C37": 1.52, "C35–C41": 1.52, "C33–N45": 1.43, "N45–C46": 1.52, "C46–C48": 1.52, "C46–C52": 1.53}, "bader_charge_e": -3.24, "bader_charges_e": {"Ni1": -1.24, "C2": 0.0, "C6": 0.9, "N7": -1.1, "C8": 0.31, "C10": 0.02, "C14": 0.01, "N18": -1.42, "C19": 0.29, "C21": 0.01, "C25": 0.02, "C29": -0.0, "C33": 0.91, "N34": -1.09, "C35": 0.32, "C37": 0.03, "C41": 0.01, "N45": -1.43, "C46": 0.28, "C48": 0.01, "C52": 0.01}, "work_function_eV": {"clean": 3.88, "with_it": 2.84}, "largest_move_of_a_slab_atom_Å": 0.49, "wavenumbers_cm-1": "56 64 67 80 83 87 96 106 109 119 127 130 145 149 152 158 166 176 182 194 197 200 205 219 223 227 234 236 246 256 266 268 285 297 317 320 326 328 345 366 379 385 393 416 429 437 467 516 517 534 568 603 617 647 675 754 759 765 787 856 866 895 896 901 904 907 911 918 921 930 933 937 938 989 991 996 1004 1091 1096 1101 1103 1107 1113 1118 1127 1138 1141 1148 1154 1178 1195 1289 1290 1311 1315 1317 1319 1335 1339 1339 1341 1343 1344 1347 1350 1359 1361 1363 1366 1405 1411 1416 1418 1421 1421 1425 1427 1429 1430 1435 1436 1439 1442 1447 1448 1450 1453 1459 1467 1491 1508 2790 2817 2922 2926 2928 2929 2930 2933 2942 2945 2950 2953 2960 2972 2984 2986 2993 2993 2997 2997 3000 3001 3003 3006 3007 3009 3012 3013 3014 3019 3035 3039 3042 3071", "poses_and_their_eV_above_it_on_the_structures_mesh": [["Ni to 4 Al; N to 2 Al (×2)", 0.0], ["Ni to 4 Al; N to 1 Al; N to 2 Al", 0.4], ["Ni to 3 Al and 1 Ni; N to 1 Al (×2)", 1.39], ["Ni to 3 Al; N to 1 Al (×2)", 2.07]], "structure_Å": "Ni1 0.00 0.00 1.67; C2 3.96 1.19 3.24; H3 4.21 0.88 4.27; H4 4.86 1.06 2.63; H5 3.71 2.26 3.26; C6 2.83 0.37 2.66; N7 1.56 0.62 2.85; C8 1.10 1.65 3.83; H9 0.04 1.40 3.95; C10 1.73 1.54 5.23; H11 1.92 0.50 5.52; H12 1.03 1.97 5.96; H13 2.67 2.10 5.32; C14 1.14 3.09 3.32; H15 2.16 3.47 3.15; H16 0.66 3.74 4.07; H17 0.59 3.18 2.38; N18 3.20 -0.75 1.85; C19 3.69 -1.91 2.70; H20 3.86 -2.70 1.95; C21 5.03 -1.70 3.42; H22 5.43 -2.68 3.71; H23 4.93 -1.10 4.34; H24 5.78 -1.22 2.76; C25 2.65 -2.43 3.67; H26 2.49 -1.74 4.51; H27 1.69 -2.60 3.17; H28 2.99 -3.39 4.09; C29 -4.09 -1.08 3.11; H30 -4.28 -0.94 4.19; H31 -3.92 -2.16 2.95; H32 -5.00 -0.80 2.57; C33 -2.91 -0.27 2.62; N34 -1.66 -0.56 2.90; C35 -1.46 -1.61 3.94; H36 -2.41 -1.75 4.49; C37 -0.44 -1.13 4.96; H38 -0.29 -1.90 5.73; H39 0.52 -0.93 4.47; H40 -0.79 -0.21 5.45; C41 -1.09 -2.96 3.33; H42 -0.86 -3.69 4.13; H43 -0.22 -2.87 2.68; H44 -1.91 -3.37 2.72; N45 -3.21 0.86 1.81; C46 -3.58 2.05 2.68; H47 -3.79 2.85 1.94; C48 -2.43 2.54 3.54; H49 -1.54 2.73 2.93; H50 -2.71 3.48 4.03; H51 -2.17 1.81 4.33; C52 -4.86 1.87 3.51; H53 -4.71 1.22 4.38; H54 -5.68 1.47 2.90; H55 -5.17 2.86 3.88; Al(s) -0.94 -1.42 -0.05; Al(s) 0.93 1.44 -0.05; Al(s) -1.77 1.12 0.31; Al(s) 1.76 -1.09 0.34; Al(s) 4.43 -0.52 0.18; Al(s) -4.48 0.62 0.16"}, "doubts": ["Some of these results are doubtful; see the notes after them."], "notes_on_the_results": {"doubts": ["In DFT 1 of its 5 starts didn't stay whole, and the lowest of those became Ni(iPr-amd)* + iPr-amd*, so this minimum may be a high and short-lived one, whose energy is no guide to how strongly the face binds it."]}, "run_times": ["a search for a fragment's poses with the learned potential PET-MAD (199 atoms): 4,351 s on 16 vCPUs (AMD EPYC).", "relaxations with a learned potential, and not DFT (199 atoms): 60 s on one shared H100.", "rev-vdW-DF2 relaxation of a slab, 6 runs (144 to 199 atoms): 128 to 3,790 s each on 16 vCPUs (AMD EPYC, Intel Xeon).", "rev-vdW-DF2 single point on a slab, with a search for lower electronic states, 2 runs (144 atoms): 99 to 707 s each on 16 vCPUs (AMD EPYC, Intel Xeon).", "r²SCAN+rVV10 single point on a slab, with a search for lower electronic states, 2 runs (144 to 199 atoms): 380 to 979 s each on 16 vCPUs (Intel Xeon).", "optB88-vdW single point on a slab, with a search for lower electronic states, 2 runs (144 to 199 atoms): 102 to 452 s each on 16 vCPUs (AMD EPYC, Intel Xeon).", "RPBE single point on a slab, with a search for lower electronic states, 2 runs (144 to 199 atoms): 76 to 141 s each on 16 vCPUs (AMD EPYC, Intel Xeon).", "a run of the DFT code that needed more memory (199 atoms): 589 s on 16 vCPUs (Intel Xeon).", "rev-vdW-DF2 single point on a slab, with a search for lower electronic states (199 atoms): 285 s on 32 vCPUs (AMD EPYC).", "rev-vdW-DF2 force constants of an adsorbate by finite differences in the DFT code, 10 runs (199 atoms): 1,031 to 2,699 s each on 16 vCPUs (AMD EPYC, Intel Xeon)."]}